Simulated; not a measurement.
{"film": "amorphous In–Zn oxide (In:Zn = 5:1)", "atoms_in_a_cell": {"In": 60, "Zn": 12, "O": 102}, "method": "Plane-wave PAW calculations in our DFT code, on periodic amorphous cells of about 72 metal atoms, which a learned potential quenched and r²SCAN relaxed. The other methods are single points there, and the nuclei are at rest. DD-PBE0 has 1/ε∞ of exact exchange, and HISS is a double range-separated hybrid. DD-RSH-CAM has Thomas and Fermi's range here, counting the d shells, which isn't fitted to ε(q) as the published method's is. In the gaps that share is 0.244 and that range 1.27 Å⁻¹, while for ε∞ DD-PBE0's share is 1.11 over r²SCAN's ε∞ of the cell. The structures are from the one k-point (¼, ¼, ¼), and the levels and masses from a 2×2×2 mesh that includes Γ. Permittivities are by perturbation theory, with the field on a shifted 2×2×2 mesh. The middle of the smooth cutoff is at 540 eV, or 510 in the hybrids and 570 in TASK, and the ageing's trials were at 330.", "film's_making": "The film is modelled by 7 cubic, periodic and stoichiometric cells of 174 atoms, with no surface and no hydrogen of their own. A learned potential cooled each from a melt, at 30 K/ps from 1,900 to 700 K, at no pressure. Most compositions were cooled more slowly, but those like this one then tend to crystallise. 1 more of this film's cells was dropped for beginning to crystallise. r²SCAN relaxed the cells to zero pressure, though a cube keeps a shear stress of about 1 GPa, and aged them: it put a vacancy (neutral, and +2) or a proton at each O, or a hydride beside each metal atom, relaxed, undid that and relaxed again, and kept any form that was over 0.04 eV lower with no O–O or metal–metal bond. A wider search can still find lower ones. A sputtered or ALD film isn't made so, and its structure may differ.", "definitions": "The gap is from the highest filled level to the lowest empty one. The former is a localised tail state, so it isn't a Tauc gap. An edge's zero is the electrostatic potential within 0.5 Å of the O nuclei, less the free atom's, as a mean. It depends on the PAW datasets, so only changes between films in one method mean anything. Those aren't band offsets, since the zero moves with O's neighbours, as a core level does. The mass is the mean of three at the conduction band's minimum, with no carriers. The ions' part is harmonic and at fixed strain, and one soft mode can raise it greatly, so a film's is its cells' median. A metal atom is bonded to each O within 2.65 Å for In, 2.4 for Ga and 2.5 for Zn. The number of atoms that a state is spread over is the inverse of the sum of their shares' squares. Bragg strength is the mean of the three largest |⟨exp(ik·r)⟩|², and crystal-like atoms are counted by Steinhardt's q₆, each for the more ordered of the cations and the anions. A cell that passed 0.35 or 25% was dropped.", "known_errors": "In one cell of InGaZnO₄, Γ alone gave gaps within 0.05 eV (1.1%) of this mesh's in r²SCAN, TASK, HSE06, PBE0, DD-RSH-CAM and G₀W₀, and finer meshes raised r²SCAN's ε∞ by 0.4%. G₀W₀'s gap there, at Γ, was 21% wider from HSE06 than from r²SCAN. Before any ageing, eight cells of InGaZnO₄ that were three times as large had mean gaps at Γ 11 ± 4% narrower in r²SCAN and 7 ± 2% in HSE06 than eight of this size (with standard errors). So the gap isn't converged in size, probably since a larger cell holds a deeper tail state. In r²SCAN those cells were 1.3 ± 0.8% denser, and their mean bonds 0.1 to 0.2% longer. For ten cells drawn at random across the films, r²SCAN in VASP (at 600 eV, with its own PAW datasets) gave gaps at Γ 1.2 to 2.7% narrower than our DFT code's, and pressures of 0.8 to 1.1 GPa, which our DFT code's stiffnesses turn into 0.8 to 1.2% more volume. With harder datasets, at 750 eV and Γ alone, one of them had −0.6 GPa.", "lab_check": "Against measured films, r²SCAN's densities of InGaZnO₄, In₂O₃ and Ga₂O₃ were 2.3% off and the peaks of six bond lengths 0.9% (root mean squares), within our bars of 5 and 2%. Ten measured gaps, of eight compositions from In:Ga:Zn 1:0:1 to Ga₂O₃, were compared with the nearest of ours. On average HSE06's were 21% too narrow, which misses our bar of 15%, r²SCAN's 56%, TASK's 25% and those of G₀W₀ on r²SCAN 6%, while HISS's were 8% too wide, DD-PBE0's 9% and DD-RSH-CAM's 34%. A measured gap is an extrapolated onset, which leaves out the tail states that set these. HSE06's changes with composition were off by 18% of the measured changes (0.14 eV), within our bar of 50%. With no bar set, for InGaZnO₄ and Ga₂O₃ the root of DD-PBE0's ε∞ was 3 to 5% under the refractive index at 620 to 980 nm, and that ε∞ with the ions' part was 1 and 10% over the static permittivity. The masses and edges weren't checked.", "network_in_r²SCAN": {"percent_of_atoms_by_their_number_of_bonds": {"In": {"4": 3, "5": 44, "6": 52, "7": 0}, "Zn": {"4": 70, "5": 30}, "O": {"3": 27, "4": 71, "5": 2}}, "bonds'_quartiles_Å": {"In–O": [2.109, 2.161, 2.229], "Zn–O": [1.955, 2.01, 2.067]}, "percent_of_linked_polyhedra_that_share": {"a corner": 70, "an edge": 29, "a face": 1}, "radius_of_a_cell's_widest_void_to_the_nuclei_Å": 2.6, "Bragg_strength": 0.2, "percent_of_crystal-like_atoms": 7, "mean_Bader_charges_e": {"In": 1.92, "Zn": 1.3, "O": -1.28}}, "edge_states_in_HSE06": {"highest_filled": {"atoms_that_it_is_spread_over": 10, "percent_on": {"In": 4, "Zn": 8, "O": 87}}, "lowest_empty": {"atoms_that_it_is_spread_over": 161, "percent_on": {"In": 42, "Zn": 6, "O": 52}}}, "warnings_on_these_values": ["permittivities: soft_polar_mode (in 6 of 7 cells)"], "values": {"gap, in eV": {"mean": {"r²SCAN": 0.85, "TASK": 1.71, "HSE06": 1.86, "HISS": 2.76, "DD-PBE0": 2.49, "DD-RSH-CAM": 3.27, "G₀W₀ on r²SCAN": 2.08}, "standard_deviation_over_cells": {"r²SCAN": 0.12, "TASK": 0.14, "HSE06": 0.1, "HISS": 0.11, "DD-PBE0": 0.1, "DD-RSH-CAM": 0.07, "G₀W₀ on r²SCAN": 0.07}}, "valence edge against a reference at the O atoms, in eV": {"mean": {"r²SCAN": -10.25, "TASK": -10.76, "HSE06": -11.03, "HISS": -12.06, "DD-PBE0": -11.4, "DD-RSH-CAM": -12.22}, "standard_deviation_over_cells": {"r²SCAN": 0.11, "TASK": 0.12, "HSE06": 0.09, "HISS": 0.1, "DD-PBE0": 0.09, "DD-RSH-CAM": 0.06}}, "conduction edge against a reference at the O atoms, in eV": {"mean": {"r²SCAN": -9.41, "TASK": -9.05, "HSE06": -9.17, "HISS": -9.3, "DD-PBE0": -8.91, "DD-RSH-CAM": -8.95}, "standard_deviation_over_cells": {"r²SCAN": 0.02, "TASK": 0.03, "HSE06": 0.02, "HISS": 0.02, "DD-PBE0": 0.02, "DD-RSH-CAM": 0.03}}, "electron's effective mass, in m₀": {"mean": {"r²SCAN": 0.191, "TASK": 0.243, "HSE06": 0.217}, "standard_deviation_over_cells": {"r²SCAN": 0.003, "TASK": 0.004, "HSE06": 0.003}}, "optical permittivity ε∞": {"mean": {"r²SCAN": 4.53, "DD-PBE0": 4.09}, "standard_deviation_over_cells": {"r²SCAN": 0.04, "DD-PBE0": 0.04}}, "ions' part of the static permittivity": {"median": {"r²SCAN": 11.3}, "standard_deviation_over_cells": {"r²SCAN": 1.4}}, "density, in g/cm³": {"mean": {"r²SCAN": 6.63}, "standard_deviation_over_cells": {"r²SCAN": 0.05}}, "mean In–O bond, in Å": {"mean": {"r²SCAN": 2.181}, "standard_deviation_over_cells": {"r²SCAN": 0.004}}, "mean Zn–O bond, in Å": {"mean": {"r²SCAN": 2.024}, "standard_deviation_over_cells": {"r²SCAN": 0.009}}, "mean number of bonds of In": {"mean": {"r²SCAN": 5.5}, "standard_deviation_over_cells": {"r²SCAN": 0.05}}, "mean number of bonds of Zn": {"mean": {"r²SCAN": 4.3}, "standard_deviation_over_cells": {"r²SCAN": 0.07}}, "mean number of bonds of O": {"mean": {"r²SCAN": 3.74}, "standard_deviation_over_cells": {"r²SCAN": 0.03}}}, "ageing_in_r²SCAN": {"trials": 3136, "of_which_lowered_the_cell": 23, "lower_forms_taken": 16, "each_cell's_fall_in_energy_eV": [0.0, 0.53, 0.09, 0.82, 0.44, 2.19, 0.06], "like_trials_afterwards_at_random_sites": 168, "falls_of_over_0.04_eV_in_those": []}, "note_on_the_runs": "A run of the ageing, or of its test, holds dozens to hundreds of relaxations, of which only the longest gives the steps and atoms below. A figure in a warning there is one run's.", "run_times": ["anneals by molecular dynamics, and relaxations with a learned potential, and not DFT, 3 runs (174 atoms): 136 to 1,115 s each on one shared H100.", "r²SCAN relaxation of the atoms and the volume, in our DFT code, 13 runs (174 atoms): 9 to 16 s each on one H200.", "r²SCAN relaxations that age the cell, in our DFT code, 14 runs (173 to 175 atoms): 84 to 1,217 s each on one H200.", "permittivities by perturbation theory, in r²SCAN and then DD-PBE0, in our DFT code, 7 runs (174 atoms): 186 to 196 s each on one H200.", "single points in r²SCAN, TASK, HSE06, HISS, DD-PBE0, DD-RSH-CAM, with the search for lower states, in our DFT code, 7 runs (174 atoms): 199 to 217 s each on one H200.", "G₀W₀ on r²SCAN, in our DFT code, 7 runs (174 atoms): 40 to 47 s each on one H200.", "effective masses by perturbation theory, in r²SCAN, TASK and HSE06, in our DFT code, 7 runs (174 atoms): 23 to 30 s each on one H200.", "r²SCAN relaxations that test the cell's ageing, in our DFT code, 7 runs (173 atoms): 83 to 125 s each on one H200."]}